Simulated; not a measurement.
{"material": "amorphous SiO₂/largely crystalline HfO₂ with an oxide layer of Pm, at 3.6×10¹⁴ cations/cm²", "family": "thinner and thicker dipole layers between amorphous silica and largely crystalline hafnia", "design": {"dopant": "Pm", "codopant": null, "share": 50, "cations": 4}, "added_cations_1e14_per_cm2": {"Pm": 3.63}, "method": "Learned potentials made this structure. NEP89 quenched the two films, and PET-MAD relaxed them, and then, with every mass set to 25 u, melted the middle of the stack at 5000 K, held it at 3200 K for 4.5 ps, cooled it to 1400 K in 9 ps and then to 100 K, and relaxed it. r²SCAN in our DFT code at 500 eV (PAW, Γ point, dipole correction) then relaxed it for up to 12 steps, towards 0.12 eV/Å. Atoms tagged 0 stayed where the potentials put them, and those tagged 2 moved as one body. The undoped stacks' and crystalline oxides' values were calculated beforehand in our DFT code, with the same PAW files. A threshold shift is the vacuum step of a blank, which is the same stack with a layer of HfO₂, less this stack's. The learned potential is poor for open 4f shells, so it melted La in place of Pm, and only the DFT relaxation tells the two apart. There Pm is trivalent, with its 4f electrons held in the core, so their levels are left out of the gap. The blank's layer has as many cations as this one. What HSE06 adds to the blank is taken from a blank with eight. No cell was tested for whether bonds still join the silica to the hafnia.", "check_against_measurements": "At this dose the method failed its check. With La, Al and Y, mean shifts from the blank were 0.165 V off, where predicting no shift gives 0.166, though the three came out in the measured order. From the stack with no layer, which wasn't the check's zero, they were 0.05 V off. The measured values were interpolated or scaled from other doses, and the other elements and quantities are unchecked at this one. No measured shift was compared for Pm.", "limits": "There is no silicon channel, gate metal or fixed charge, and the layer was put at the interface by hand. The potentials have no explicit long-range electrostatics. PET-MAD's energies favour large dipoles more than r²SCAN's do, so it probably exaggerates differences between layers. The slab's free faces can set its gap. The melt's height is fixed by an assumed volume for each oxide, which the added thickness mostly repeats.", "note": "This is one small glass. Its step scatters from glass to glass by 0.6 to 1.2 V, depending on the layer, so only the mean of many is a prediction. A state's shares are as our DFT code divides it among the atoms, and another division would give other shares.", "caution": "Some of these results are doubtful; see the notes after them.", "zero_of_the_shifts": "The blank only adds HfO₂ to HfO₂, which should shift nothing, yet its vacuum step lies 0.21 ± 0.05 V from that of the stack with no layer, for an unknown cause. So the zero of these shifts is unsure by about that much, and those from the blank were mostly more negative than the measured ones.", "threshold_shift_of_all_cells_V": {"mean": -0.421, "standard_error": 0.082, "cells": 128, "mean_from_the_stack_with_no_layer": -0.207}, "r2SCAN": {"vacuum_step_hafnia_less_silica_eV": 0.135, "slab_gap_eV": 3.859, "highest_filled_state_shares": {"Si": 0.0, "O": 0.95, "Hf": 0.05, "Pm": 0.0}, "lowest_empty_state_shares": {"Si": 0.1, "O": 0.55, "Hf": 0.3, "Pm": 0.04}, "threshold_shift_V": -1.828, "largest_force_left_eV_per_angstrom": 0.084, "dopants": {"Pm": {"effective_coordination_number": 5.21, "oxygen_bond_angstrom": 2.375, "share_of_its_oxygens_on_Si": 0.22, "share_of_its_oxygens_on_Hf": 0.89}}, "Si_O_Si_bridges": 40, "oxygens_on_one_Si": 16, "O_O_bonds": 0}, "structure_from_the_learned_potentials": {"cell_angstrom": [10.5, 10.5, 28.0], "elements": "Si Si O O O Si O Si Si O O Si O O Si O O O O O O Si O O Si Si Si Si O O O Si O O O O Si O Si O O O O O Si O O O Si O O Si O Si O O Si O O O Si O Si O O O O O Si O Si O Hf O Hf O O O O O O O O O Hf Hf Hf Hf O O O O O O O Hf Hf Hf O O O O O Hf Hf O O O O Hf O Hf O O O Hf O Hf Hf O Hf O O Hf O O O O Hf Hf Hf O Hf O O O O O Hf O Hf O O O Pm O O O Pm O O O Pm Pm", "tags": "1101001110111000010010110100001001100010000000110111110001011111001110111111111111212121212221121122212222212222121221221212122121211121211112221111111111", "positions_angstrom": [[10.225, 2.607, 15.899], [5.73, 7.485, 9.583], [6.332, 1.3, 5.215], [2.672, 6.126, 12.329], [5.314, 8.679, 8.423], [4.929, 1.329, 6.069], [5.532, 1.638, 11.722], [7.402, 3.893, 10.44], [3.085, 0.912, 13.799], [9.841, 3.925, 6.942], [7.832, 2.672, 11.565], [7.049, 1.246, 12.062], [0.993, 8.476, 13.108], [1.359, 10.039, 5.462], [8.41, 9.022, 7.409], [3.289, 8.158, 5.642], [5.456, 6.79, 6.438], [5.797, 3.841, 10.388], [3.045, 9.826, 7.655], [9.927, 9.384, 6.98], [4.377, 6.629, 10.02], [8.284, 3.799, 7.404], [9.515, 0.914, 9.477], [8.885, 7.851, 12.746], [10.483, 0.13, 6.107], [10.303, 8.209, 12.059], [7.74, 1.018, 5.99], [6.879, 6.454, 7.133], [4.402, 2.863, 6.149], [0.426, 1.409, 6.977], [1.566, 0.747, 10.158], [3.821, 6.833, 6.421], [3.861, 0.31, 5.379], [3.13, 0.179, 12.29], [9.911, 2.773, 14.315], [8.003, 7.577, 6.804], [0.567, 2.962, 7.369], [3.082, 6.84, 7.9], [0.291, 1.755, 10.047], [7.867, 2.301, 6.976], [8.279, 9.181, 9.001], [9.19, 0.723, 5.236], [6.716, 6.516, 8.752], [3.444, 5.372, 5.795], [4.472, 10.071, 8.428], [1.948, 3.514, 6.794], [7.159, 0.998, 13.639], [4.093, 10.388, 9.968], [2.856, 9.693, 6.025], [5.9, 6.4, 13.817], [8.081, 5.059, 11.34], [3.358, 5.776, 9.061], [6.341, 7.666, 11.087], [5.98, 0.108, 14.502], [8.104, 3.951, 8.996], [0.556, 2.949, 8.987], [3.469, 4.04, 6.744], [2.245, 10.428, 14.774], [7.447, 10.14, 6.771], [4.595, 1.027, 14.397], [4.759, 3.027, 11.377], [10.113, 4.116, 16.55], [1.437, 5.84, 11.34], [10.396, 2.324, 11.481], [3.98, 4.497, 8.25], [5.157, 0.792, 7.603], [2.045, 5.382, 9.905], [7.602, 0.071, 11.122], [3.039, 0.831, 10.786], [7.414, 4.981, 6.708], [8.848, 10.126, 10.179], [10.002, 9.435, 11.058], [9.568, 5.911, 15.579], [0.532, 10.401, 18.158], [7.448, 6.563, 12.598], [5.722, 9.308, 13.571], [0.696, 6.215, 17.548], [5.95, 2.862, 19.067], [4.347, 3.985, 12.582], [9.954, 7.836, 15.596], [2.624, 3.618, 18.43], [7.789, 0.059, 18.375], [2.445, 9.653, 22.776], [5.582, 5.588, 19.036], [2.443, 2.969, 21.25], [9.529, 3.669, 12.648], [5.943, 8.218, 21.256], [4.833, 6.001, 15.595], [4.193, 6.814, 20.77], [3.45, 5.849, 17.384], [9.445, 9.649, 22.781], [7.693, 9.336, 20.963], [2.443, 1.592, 22.723], [9.304, 2.958, 19.13], [3.24, 4.46, 15.352], [4.195, 0.303, 22.348], [1.456, 7.819, 14.944], [1.981, 0.347, 16.785], [2.444, 6.843, 22.726], [0.694, 9.336, 20.96], [0.696, 6.815, 20.769], [5.853, 8.546, 19.106], [0.693, 4.086, 20.958], [5.944, 2.969, 21.251], [7.695, 0.302, 22.349], [2.441, 4.401, 22.777], [7.692, 6.816, 20.77], [9.281, 1.562, 16.636], [4.192, 1.565, 20.767], [7.694, 5.552, 22.349], [0.696, 1.564, 20.765], [9.444, 2.968, 21.25], [9.423, 8.201, 19.027], [5.945, 4.397, 22.78], [8.694, 5.307, 13.823], [4.193, 5.553, 22.351], [7.695, 1.564, 20.766], [2.596, 4.31, 13.523], [0.694, 5.552, 22.348], [9.444, 6.839, 22.723], [0.758, 8.045, 18.359], [4.194, 4.087, 20.962], [3.412, 7.292, 14.688], [9.444, 8.218, 21.254], [2.616, 8.096, 19.15], [4.197, 9.339, 20.959], [9.444, 1.588, 22.719], [1.08, 5.752, 14.877], [2.445, 8.219, 21.253], [9.412, 1.046, 18.558], [0.695, 0.303, 22.346], [5.428, 7.427, 16.8], [4.429, 7.216, 18.614], [3.44, 2.413, 10.654], [5.943, 9.647, 22.785], [6.444, 10.275, 15.988], [9.444, 4.399, 22.778], [3.653, 0.648, 17.595], [4.597, 4.078, 18.23], [5.644, 4.399, 16.592], [1.783, 4.627, 16.928], [5.945, 1.587, 22.718], [7.694, 4.087, 20.96], [5.941, 6.838, 22.726], [5.515, 0.462, 18.782], [0.326, 6.974, 11.104], [2.381, 2.344, 13.547], [8.088, 6.178, 16.848], [7.611, 8.535, 17.208], [0.768, 4.626, 12.237], [1.767, 8.763, 16.679], [1.292, 2.296, 16.265], [7.81, 4.715, 18.552], [4.214, 8.053, 12.633]]}, "structure_after_r2SCAN": {"cell_angstrom": [10.5, 10.5, 28.0], "elements": "Si Si O O O Si O Si Si O O Si O O Si O O O O O O Si O O Si Si Si Si O O O Si O O O O Si O Si O O O O O Si O O O Si O O Si O Si O O Si O O O Si O Si O O O O O Si O Si O Hf O Hf O O O O O O O O O Hf Hf Hf Hf O O O O O O O Hf Hf Hf O O O O O Hf Hf O O O O Hf O Hf O O O Hf O Hf Hf O Hf O O Hf O O O O Hf Hf Hf O Hf O O O O O Hf O Hf O O O Pm O O O Pm O O O Pm Pm", "tags": "1101001110111000010010110100001001100010000000110111110001011111001110111111111111212121212221121122212222212222121221221212122121211121211112221111111111", "positions_angstrom": [[10.397, 2.934, 15.854], [5.745, 7.503, 9.574], [6.332, 1.3, 5.215], [2.706, 6.361, 12.268], [5.314, 8.679, 8.423], [4.929, 1.329, 6.069], [5.544, 1.805, 11.733], [7.416, 4.003, 10.436], [3.137, 1.131, 13.738], [9.841, 3.925, 6.942], [7.848, 2.82, 11.578], [7.06, 1.393, 12.056], [1.099, 8.725, 12.983], [1.359, 10.039, 5.462], [8.41, 9.022, 7.409], [3.289, 8.158, 5.642], [5.456, 6.79, 6.438], [5.819, 3.955, 10.333], [3.045, 9.826, 7.655], [9.927, 9.384, 6.98], [4.411, 6.634, 10.004], [8.284, 3.799, 7.404], [9.502, 0.984, 9.437], [8.964, 8.035, 12.742], [10.483, 0.13, 6.107], [10.37, 8.392, 12.018], [7.74, 1.018, 5.99], [6.879, 6.454, 7.133], [4.402, 2.863, 6.149], [0.426, 1.409, 6.977], [1.588, 0.807, 10.162], [3.821, 6.833, 6.421], [3.861, 0.31, 5.379], [3.205, 0.337, 12.269], [10.092, 3.01, 14.261], [8.003, 7.577, 6.804], [0.567, 2.962, 7.369], [3.082, 6.84, 7.9], [0.286, 1.785, 10.064], [7.867, 2.301, 6.976], [8.279, 9.181, 9.001], [9.19, 0.723, 5.236], [6.716, 6.516, 8.752], [3.444, 5.372, 5.795], [4.472, 10.071, 8.428], [1.948, 3.514, 6.794], [7.203, 1.169, 13.63], [4.105, 10.436, 9.955], [2.856, 9.693, 6.025], [5.964, 6.61, 13.679], [8.109, 5.209, 11.268], [3.376, 5.787, 9.064], [6.36, 7.779, 11.048], [6.005, 0.302, 14.491], [8.104, 3.951, 8.996], [0.556, 2.949, 8.987], [3.469, 4.04, 6.744], [2.231, 10.697, 14.696], [7.447, 10.14, 6.771], [4.628, 1.236, 14.384], [4.766, 3.171, 11.327], [10.239, 4.459, 16.442], [1.466, 6.014, 11.312], [10.405, 2.411, 11.477], [3.98, 4.497, 8.25], [5.157, 0.792, 7.603], [2.046, 5.455, 9.897], [7.572, 0.221, 11.071], [3.074, 0.932, 10.755], [7.414, 4.981, 6.708], [8.806, 10.215, 10.144], [9.991, 9.585, 11.012], [9.732, 6.268, 15.497], [0.713, 10.772, 18.064], [7.569, 6.704, 12.555], [5.746, 9.536, 13.526], [0.867, 6.572, 17.428], [6.209, 3.229, 18.858], [4.342, 4.21, 12.454], [10.133, 8.189, 15.485], [2.8, 3.998, 18.412], [7.919, 0.452, 18.205], [2.719, 10.108, 22.57], [5.829, 5.957, 18.866], [2.717, 3.423, 21.044], [9.59, 3.823, 12.613], [6.216, 8.672, 21.05], [4.97, 6.292, 15.496], [4.467, 7.269, 20.564], [3.641, 6.178, 17.285], [9.718, 10.104, 22.574], [7.966, 9.791, 20.757], [2.716, 2.047, 22.516], [9.535, 3.342, 18.928], [3.376, 4.726, 15.287], [4.469, 0.758, 22.141], [1.607, 8.192, 14.858], [2.139, 0.687, 16.72], [2.717, 7.298, 22.519], [0.967, 9.791, 20.754], [0.97, 7.27, 20.563], [6.074, 8.974, 18.889], [0.967, 4.541, 20.751], [6.217, 3.424, 21.044], [7.968, 0.757, 22.142], [2.715, 4.856, 22.571], [7.966, 7.271, 20.563], [9.46, 1.879, 16.569], [4.466, 2.02, 20.56], [7.968, 6.007, 22.143], [0.97, 2.019, 20.558], [9.717, 3.423, 21.044], [9.622, 8.678, 18.85], [6.218, 4.852, 22.573], [8.791, 5.507, 13.772], [4.467, 6.007, 22.145], [7.968, 2.019, 20.56], [2.642, 4.555, 13.499], [0.968, 6.007, 22.142], [9.718, 7.294, 22.517], [0.972, 8.394, 18.266], [4.468, 4.542, 20.756], [3.549, 7.583, 14.579], [9.717, 8.673, 21.048], [2.881, 8.504, 18.969], [4.47, 9.794, 20.753], [9.717, 2.043, 22.513], [1.231, 6.081, 14.791], [2.718, 8.674, 21.047], [9.559, 1.376, 18.504], [0.968, 0.758, 22.14], [5.664, 7.715, 16.632], [4.666, 7.592, 18.442], [3.487, 2.504, 10.57], [6.217, 10.101, 22.578], [6.469, 10.498, 15.982], [9.718, 4.854, 22.571], [3.821, 1.036, 17.489], [4.78, 4.448, 18.145], [5.842, 4.719, 16.486], [1.935, 4.954, 16.877], [6.218, 2.042, 22.511], [7.968, 4.542, 20.754], [6.214, 7.293, 22.519], [5.693, 0.852, 18.614], [0.347, 7.138, 11.055], [2.476, 2.579, 13.467], [8.314, 6.558, 16.816], [7.751, 8.87, 17.198], [0.807, 4.791, 12.193], [1.982, 9.091, 16.602], [1.475, 2.681, 16.223], [7.942, 4.921, 18.308], [4.367, 8.185, 12.573]]}, "notes_on_the_results": {"known_limit": "Where our DFT code holds a lanthanide's 4f shell in the core, it uses pslibrary's PAW files with an added f projector. That projector was set by agreement with VASP, so a repeat in VASP isn't wholly independent. "}, "run_times": ["melt and quench of 2 cells with the learned potential PET-MAD, 64 runs (154 atoms): 2,827 to 5,290 s each on 4 vCPUs (AMD EPYC).", "r²SCAN relaxation in our DFT code, 128 runs (154 atoms): 116 to 854 s each on 16 vCPUs (AMD EPYC, Intel Xeon).", "HSE06 single point in our DFT code, 4 runs (154 atoms): 492 to 603 s each on 16 vCPUs (AMD EPYC)."]}